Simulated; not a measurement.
{"subject": "a clean grain boundary", "material": "Al (fcc)", "boundary": "Σ85 (920)[001] symmetric tilt boundary", "method": "Plane-wave PAW DFT in our DFT code, at 0 K, without vibrations or spin–orbit coupling. The cell is a periodic bicrystal of 138 atoms, with two equivalent boundaries about 15 Å apart. r²SCAN relaxed its atoms (to 0.01 eV/Å, from a shaken start in place of the program's test for saddles) and its third vector, with the other two held at r²SCAN's bulk lattice. The boundary's energy is the bicrystal's excess over the perfect crystal, on the same k-points in the plane. The work of separation is the energy to part one boundary into two faces in the same repeat, so it has no plastic work and no larger reconstruction. The faces are as the cut leaves them, and may keep part of the boundary. r²SCAN relaxed the faces on a coarser mesh, and their energy is on the bicrystal's. The values in PBEsol and RPBE are single points on r²SCAN's structures, scaled evenly to each method's own bulk volume. The bicrystal's mesh has 102 k-points, a Gaussian smearing of 0.15 eV is extrapolated to none, and the smooth cutoff's middle is 450 eV in r²SCAN, 450 eV in PBEsol and 450 eV in RPBE. The search for lower electronic states was on for these energies.", "search": "Potentials only proposed the structures. 1,437 trials, many with annealing, varied the grains' slide and the boundary's number of atoms, in one coincidence cell alone. Most ran on the learned potential NEP89, and the learned potential PET-MAD ranked the best. The first two searches, which were independent, ended on the same energy. r²SCAN relaxed 3 candidates, and this is the lowest that ended soundly, or the simplest within 0.003 J/m² plus 0.7% of it. The cut is the weakest that the potential found among 100 flat and wavy ones, with the two weakest compared in r²SCAN.", "lab_check": "This sort missed its lab check, of clean boundaries in metals. The median of three of our higher-energy boundaries stood for a polycrystal. The energies were measured hot, and ours are at 0 K. Works of separation are unchecked.", "our_tests": "These are of samples from all our crystals. Of 62 boundaries searched again, about three times as long and from other seeds, 4 fell by 3 to 5% in energy and no other by over 1%. In 30, grains 1.7 times as thick changed the energy by 1.3% on average (at most 6.5%), and the excess volume by 0.03 Å (10% of its mean). Relaxing 13 again, with no symmetry and the program's own tolerances and test for saddles, left 12 within 0.5%, while one grain of the other transformed. On six, VASP's r²SCAN was within 3% of our DFT code's in the work of separation, and in the energy within 4%, or 0.003 J/m² for a twin of 0.02.", "geometry": {"relation": "The upper grain is the lower one turned by 180° about the boundary's normal.", "disorientation_deg": 25.1, "lower_grain's_directions": {"x": "[001]", "y": "[2-90]"}, "r²SCAN_lattice_constants_A": [3.995, 3.995, 3.995], "in_series": ["symmetric tilt about [001], at 25.1° (the tilt angle, which is 0° on (100))"]}, "boundary_energy_J_m2": {"r²SCAN": 0.684, "PBEsol": 0.582, "RPBE": 0.516}, "work_of_separation_J_m2": {"r²SCAN": 1.62, "PBEsol": 1.77, "RPBE": 1.34}, "agreement": "The methods agree on the sign of the boundary's energy, and span 25% of r²SCAN's value. The methods agree on the sign of the work of separation, and span 27% of r²SCAN's value.", "r²SCAN_plain_faces": {"about": "r²SCAN relaxed the perfect crystal's slab, 14 Å thick or more and in its smallest repeat, at the flat cut on this plane that the potential found weakest. Where the grains' planes differ, it's the mean of their two slabs. The work to those faces is the work of that cleaving less the boundary's energy.", "work_of_cleaving_the_perfect_crystal_J_m2": 2.29, "work_of_separation_to_those_faces_J_m2": 1.61}, "r²SCAN_form": {"about": "A bond joins atoms within 3.41 Å. An atom is disturbed if its nearest shells, of twelve or more atoms, lie, as a root mean square, over a tenth of the shortest bond from their places in either grain. A hole's radius is the distance from its middle to the nearest nucleus. Counts are for one boundary.", "excess_volume_A3_per_A2": 0.42, "repeat_in_coincidence_cells": 1, "repeat's_area_A2": 73.6, "the_boundary's_plane_is": "no mirror or glide plane", "disturbed_atoms_per_nm2": 27.2, "net_bonds_missing_per_nm2": 17.7, "bonds_cut_in_separation_per_nm2": 36.7, "shortest_distances_A": {"bicrystal": {"Al–Al": 2.58}, "bulk": {"Al–Al": 2.82}}, "roomiest_hole's_radius_A": {"bicrystal": 2.32, "bulk": 2.0}}, "r²SCAN_sites": {"about": "The 12 most disturbed of the boundary's unlike sites, and then the bulk's.", "columns": ["element", "height_over_the_boundary_A", "in_each_repeat", "bonds", "shortest_bond_A", "mean_bond_A", "voronoi_volume_A3"], "rows": [["Al", -1.11, 1, 10, 2.62, 2.85, 18.1], ["Al", -1.11, 1, 10, 2.58, 2.8, 17.2], ["Al", 0.15, 1, 10, 2.66, 2.73, 15.5], ["Al", 0.15, 1, 10, 2.64, 2.69, 14.9], ["Al", 0.39, 1, 11, 2.87, 3.03, 20.3], ["Al", 1.47, 1, 10, 2.58, 2.76, 16.4], ["Al", 0.55, 1, 10, 2.88, 2.98, 20.7], ["Al", 1.5, 1, 10, 2.62, 2.77, 16.7], ["Al", 0.14, 1, 12, 2.85, 2.91, 17.5], ["Al", 0.12, 1, 12, 2.87, 2.95, 18.4], ["Al", 0.15, 1, 12, 2.75, 2.83, 16.1], ["Al", 1.89, 1, 11, 2.67, 2.79, 16.3], ["Al", "bulk", null, 12, 2.82, 2.82, 15.9]]}, "r²SCAN_other_forms": [{"repeat_in_coincidence_cells": 1, "boundary_energy_J_m2": 0.707, "excess_volume_A3_per_A2": 0.42}, {"repeat_in_coincidence_cells": 1, "boundary_energy_J_m2": 0.71, "excess_volume_A3_per_A2": 0.45}], "r²SCAN_structure": {"about": "The relaxed bicrystal, in Cartesian Å. One boundary lies at z = 15.37, and the other at about 0.", "cell": [[3.995, 0.0, 0.0], [-1.997, 18.414, 0.0], [0.0, 0.0, 30.741]], "atoms": ["Al 3.00 0.43 0.12", "Al -1.00 10.62 0.14", "Al 1.00 2.49 0.15", "Al 1.00 12.65 0.15", "Al 3.00 4.45 0.15", "Al 1.00 8.57 0.39", "Al -1.00 16.81 0.55", "Al 3.00 6.76 1.47", "Al 1.00 14.97 1.50", "Al 1.00 4.77 1.89", "Al -1.00 12.98 1.93", "Al 3.00 2.69 2.15", "Al 1.00 10.95 2.24", "Al 1.00 0.76 2.31", "Al 3.00 9.13 2.66", "Al 1.00 17.35 2.75", "Al 1.00 7.19 3.24", "Al -1.00 15.42 3.32", "Al 3.00 5.15 3.75", "Al 1.00 13.41 3.84", "Al 1.00 3.16 4.10", "Al -1.00 11.46 4.24", "Al 3.00 1.22 4.44", "Al 1.00 9.53 4.69", "Al -1.00 17.75 4.82", "Al 3.00 7.58 5.16", "Al 1.00 15.83 5.27", "Al 1.00 5.60 5.63", "Al -1.00 13.87 5.75", "Al 3.00 3.62 6.05", "Al 1.00 11.90 6.20", "Al 1.00 1.68 6.44", "Al -1.00 9.95 6.64", "Al 1.00 18.17 6.84", "Al 1.00 7.99 7.10", "Al -1.00 16.25 7.25", "Al 3.00 6.02 7.56", "Al 1.00 14.30 7.69", "Al 1.00 4.06 8.00", "Al -1.00 12.34 8.13", "Al 3.00 2.11 8.43", "Al 1.00 10.37 8.59", "Al 1.00 0.19 8.83", "Al 3.00 8.41 9.04", "Al 1.00 16.69 9.23", "Al 1.00 6.45 9.50", "Al -1.00 14.74 9.63", "Al 3.00 4.49 9.94", "Al 1.00 12.76 10.06", "Al 1.00 2.54 10.40", "Al -1.00 10.79 10.52", "Al 3.00 0.62 10.86", "Al 1.00 8.84 11.01", "Al -1.00 17.14 11.22", "Al 3.00 6.89 11.45", "Al 1.00 15.20 11.58", "Al 1.00 4.94 11.87", "Al -1.00 13.21 11.94", "Al 3.00 2.95 12.37", "Al 1.00 11.18 12.45", "Al 1.00 1.02 12.89", "Al -1.00 9.24 13.01", "Al 1.00 17.62 13.35", "Al 1.00 7.42 13.43", "Al -1.00 15.68 13.51", "Al 3.00 5.35 13.76", "Al 1.00 13.59 13.80", "Al 1.00 3.32 14.26", "Al -1.00 11.57 14.26", "Al -1.00 17.99 15.49", "Al 3.00 7.80 15.51", "Al 1.00 15.92 15.52", "Al -1.00 13.96 15.52", "Al 1.00 5.77 15.52", "Al 1.00 9.85 15.76", "Al 3.00 1.61 15.92", "Al -1.00 11.66 16.84", "Al 1.00 3.45 16.87", "Al 1.00 13.64 17.26", "Al 3.00 5.44 17.30", "Al -1.00 15.72 17.52", "Al 1.00 7.46 17.61", "Al 1.00 17.65 17.69", "Al -1.00 9.28 18.03", "Al 1.00 1.06 18.12", "Al 1.00 11.22 18.62", "Al 3.00 3.00 18.69", "Al -1.00 13.26 19.13", "Al 1.00 5.01 19.21", "Al 1.00 15.25 19.47", "Al 3.00 6.96 19.61", "Al -1.00 17.19 19.81", "Al 1.00 8.89 20.06", "Al 3.00 0.67 20.19", "Al -1.00 10.84 20.53", "Al 1.00 2.58 20.65", "Al 1.00 12.81 21.00", "Al 3.00 4.54 21.12", "Al -1.00 14.80 21.43", "Al 1.00 6.51 21.57", "Al 1.00 16.74 21.81", "Al 3.00 8.47 22.01", "Al 1.00 0.24 22.21", "Al 1.00 10.43 22.47", "Al 3.00 2.17 22.62", "Al -1.00 12.39 22.93", "Al 1.00 4.11 23.06", "Al 1.00 14.36 23.37", "Al 3.00 6.08 23.50", "Al -1.00 16.30 23.80", "Al 1.00 8.05 23.96", "Al 1.00 18.22 24.20", "Al -1.00 10.00 24.41", "Al 1.00 1.73 24.60", "Al 1.00 11.96 24.87", "Al 3.00 3.67 25.00", "Al -1.00 13.92 25.31", "Al 1.00 5.65 25.43", "Al 1.00 15.88 25.77", "Al 3.00 7.63 25.89", "Al -1.00 17.79 26.23", "Al 1.00 9.58 26.38", "Al 3.00 1.28 26.59", "Al -1.00 11.52 26.82", "Al 1.00 3.22 26.95", "Al 1.00 13.47 27.24", "Al 3.00 5.21 27.31", "Al -1.00 15.46 27.74", "Al 1.00 7.23 27.82", "Al 1.00 17.40 28.26", "Al 3.00 9.17 28.38", "Al 1.00 0.79 28.72", "Al 1.00 11.00 28.80", "Al 3.00 2.73 28.88", "Al -1.00 13.06 29.14", "Al 1.00 4.82 29.17", "Al 1.00 15.10 29.63", "Al 3.00 6.85 29.63"]}, "run_times": ["search for the boundary's low forms, on the learned potential NEP89 (in LAMMPS) and the learned potential PET-MAD, 2 runs: 490 to 491 s each on 16 vCPUs (AMD EPYC).", "r²SCAN relaxation of the bulk, in our DFT code (1 atoms): 8 s on 16 vCPUs (AMD EPYC).", "r²SCAN relaxation of one form of the boundary, with single points of it and of the perfect crystal, in our DFT code, 3 runs (136 to 138 atoms): 118 to 254 s each on 32 vCPUs (AMD EPYC, Intel Xeon).", "r²SCAN single points of the bicrystal and the perfect crystal, in our DFT code, 3 runs (136 to 138 atoms): 643 to 728 s each on 32 vCPUs (AMD EPYC 9755, Intel Xeon).", "search for the weakest cut, on the learned potential PET-MAD (138 atoms): 83 s on 16 vCPUs (Intel Xeon).", "r²SCAN relaxation and single point of the cleaved cell, in our DFT code, 2 runs (138 atoms): 248 to 307 s each on 32 vCPUs (AMD EPYC).", "PBEsol relaxation of the bulk, in our DFT code (1 atoms): 8 s on 16 vCPUs (AMD EPYC).", "PBEsol single points of the bicrystal and the perfect crystal, in our DFT code (138 atoms): 425 s on 32 vCPUs (AMD EPYC 9755).", "PBEsol single point of the cleaved cell, in our DFT code (138 atoms): 390 s on 32 vCPUs (AMD EPYC 9755).", "RPBE relaxation of the bulk, in our DFT code (1 atoms): 9 s on 16 vCPUs (AMD EPYC).", "RPBE single points of the bicrystal and the perfect crystal, in our DFT code (138 atoms): 573 s on 32 vCPUs (AMD EPYC 9755).", "RPBE single point of the cleaved cell, in our DFT code (138 atoms): 408 s on 32 vCPUs (AMD EPYC 9755).", "search for the perfect crystal's weakest flat cut, on the learned potential PET-MAD (65 atoms): 27 s on 8 vCPUs (AMD EPYC).", "r²SCAN relaxation and single point of the cleaved cell, in our DFT code (65 atoms): 300 s on 16 vCPUs (Intel Xeon Platinum 8488C)."]}